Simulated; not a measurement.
{"material": "amorphous SiO₂/largely crystalline HfO₂ with an oxide layer of 50% Be and 50% Mg", "family": "dipole layers between amorphous silica and largely crystalline hafnia", "design": {"dopant": "Mg", "codopant": "Be", "share": 50}, "added_cations_1e14_per_cm2": {"Be": 3.63, "Mg": 3.63}, "method": "Learned potentials made this structure. NEP89 quenched the two films, and PET-MAD relaxed them, and then, with every mass set to 25 u, melted the middle of the stack at 5000 K, held it at 3200 K for 4.5 ps, cooled it to 1400 K in 9 ps and then to 100 K, and relaxed it. r²SCAN at 500 eV (PAW, Γ point, dipole correction) then relaxed it for up to 12 steps, towards 0.12 eV/Å. Atoms tagged 0 stayed where the potentials put them, and those tagged 2 moved as one body. The undoped stacks' and crystalline oxides' values were calculated beforehand in the DFT code, with the same PAW files. A threshold shift is the vacuum step of a blank, which is the same stack with a layer of HfO₂, less this stack's.", "check_against_measurements": "This method missed its check: for six elements, differences between mean shifts were 0.32 V off, where 0.25 was allowed and predicting no change gives 0.44. That supports a large change's direction, and not its size. The other quantities are unchecked. No measured shift was compared for Be.", "limits": "There is no silicon channel, gate metal or fixed charge, and the layer was put at the interface by hand. The potentials have no explicit long-range electrostatics. PET-MAD's energies favour large dipoles more than r²SCAN's do, so it probably exaggerates differences between layers. The slab's free faces can set its gap. The melt's height is fixed by an assumed volume for each oxide, which the added thickness mostly repeats.", "note": "This is one small glass. Its step scatters from glass to glass by 0.6 to 1.2 V, depending on the layer, so only the mean of many is a prediction. A state's shares are as the DFT code divides it among the atoms, and another division would give other shares.", "zero_of_the_shifts": "The blank only adds HfO₂ to HfO₂, which should shift nothing, yet its vacuum step lies 0.26 ± 0.05 V from that of the stack with no layer, for an unknown cause. So the zero of these shifts is unsure by about that much, and those from the blank were mostly more negative than the measured ones. This layer's mean shift is negative from the blank and positive from the stack with no layer, so the calculation doesn't show which way it moves a threshold.", "threshold_shift_of_all_cells_V": {"mean": -0.134, "standard_error": 0.073, "cells": 125, "mean_from_the_stack_with_no_layer": 0.137}, "r2SCAN": {"vacuum_step_hafnia_less_silica_eV": -0.661, "slab_gap_eV": 4.385, "highest_filled_state_shares": {"O": 0.96, "Si": 0.0, "Hf": 0.04, "Mg": 0.0, "Be": 0.0}, "lowest_empty_state_shares": {"O": 0.47, "Si": 0.01, "Hf": 0.51, "Mg": 0.01, "Be": 0.01}, "threshold_shift_V": -0.307, "largest_force_left_eV_per_angstrom": 0.477, "dopants": {"Be": {"effective_coordination_number": 2.73, "oxygen_bond_angstrom": 1.521, "share_of_its_oxygens_on_Si": 0.6, "share_of_its_oxygens_on_Hf": 0.6}, "Mg": {"effective_coordination_number": 4.24, "oxygen_bond_angstrom": 2.007, "share_of_its_oxygens_on_Si": 0.47, "share_of_its_oxygens_on_Hf": 0.8}}, "Si_O_Si_bridges": 37, "oxygens_on_one_Si": 22, "O_O_bonds": 0}, "structure_from_the_learned_potentials": {"cell_angstrom": [10.5, 10.5, 28.0], "elements": "O O O Si O O Si O O Si Si Si O O Si Si O Si O Si O Si Si Si O O Si O Si O O O Si Si O O Si O O Si O O Si O O O O O O O O O O Si O Si Si O O Si O O O O O O O O Si O O O O Hf Hf O O O O O O O O Hf Hf O O Hf O O O Hf O O O O Hf Hf O O O O Hf O Hf O O O Hf O Hf Hf O O O O O Hf Hf Hf O O O Hf Hf O O Hf O Hf O O O Hf O Hf O O O O Hf O Hf O O O Mg O O O Be Mg O Mg Be O O Mg Be Be", "tags": "0110111100111100010000100000110111010111101111010000110011100111100010102121122122212112121111111122221112222122121112211221221112222211211222111111111111111111", "positions_angstrom": [[9.99, 1.163, 5.421], [6.008, 0.148, 12.864], [2.822, 7.854, 13.311], [6.334, 0.602, 7.21], [9.6, 8.736, 9.457], [6.741, 3.692, 14.159], [9.379, 3.412, 10.949], [10.4, 8.962, 12.101], [8.33, 4.993, 7.913], [7.31, 4.896, 9.177], [1.019, 3.015, 8.899], [4.219, 9.091, 9.62], [6.682, 8.063, 12.166], [1.917, 1.993, 9.756], [10.016, 8.405, 7.801], [2.273, 7.023, 7.031], [2.165, 5.665, 6.133], [10.278, 8.19, 15.836], [5.89, 4.426, 8.497], [10.462, 2.546, 6.21], [2.137, 4.033, 8.202], [7.879, 7.685, 5.987], [2.418, 6.294, 12.9], [8.198, 4.75, 6.296], [9.816, 9.944, 7.3], [5.176, 10.099, 6.658], [4.969, 8.501, 6.88], [7.59, 0.715, 6.192], [4.469, 0.85, 12.984], [7.032, 6.354, 9.86], [8.616, 7.689, 7.425], [4.979, 3.586, 16.163], [7.271, 6.684, 11.448], [10.075, 7.907, 10.908], [2.608, 6.528, 8.556], [7.975, 3.802, 10.191], [9.007, 10.452, 5.975], [2.923, 5.265, 13.987], [2.819, 5.856, 11.341], [6.471, 9.595, 11.688], [1.733, 0.084, 11.551], [3.49, 7.952, 6.436], [5.581, 2.867, 14.805], [8.906, 6.933, 11.459], [0.07, 3.853, 9.906], [3.585, 10.251, 13.829], [8.546, 9.016, 5.224], [0.79, 6.388, 12.815], [6.987, 0.029, 8.576], [0.841, 7.789, 7.08], [8.214, 6.169, 5.454], [1.482, 3.083, 5.849], [3.219, 8.155, 10.44], [1.292, 0.859, 16.045], [6.249, 7.796, 6.142], [5.566, 3.624, 7.098], [2.377, 6.823, 10.126], [9.404, 4.157, 12.389], [3.949, 1.263, 11.504], [2.477, 4.132, 6.617], [10.492, 2.224, 7.792], [7.867, 10.018, 10.974], [5.328, 9.619, 10.618], [3.324, 10.409, 9.288], [6.224, 1.476, 15.455], [5.664, 2.043, 7.411], [4.088, 3.887, 6.47], [4.992, 8.235, 8.469], [2.709, 0.827, 10.517], [6.736, 4.058, 6.05], [0.787, 7.124, 10.212], [9.41, 3.754, 5.866], [3.649, 0.368, 20.762], [9.256, 0.54, 18.542], [2.236, 5.625, 21.247], [4.392, 8.985, 17.626], [2.36, 2.073, 19.074], [8.857, 2.126, 22.727], [8.859, 9.122, 22.728], [8.311, 9.205, 19.048], [1.121, 0.375, 20.962], [6.372, 3.876, 20.962], [0.799, 9.126, 22.774], [3.338, 7.299, 18.591], [10.153, 0.374, 22.354], [0.181, 6.599, 15.506], [8.812, 8.715, 15.28], [2.237, 9.125, 21.248], [4.924, 6.156, 18.513], [8.858, 5.626, 22.73], [6.636, 5.49, 12.237], [8.8, 3.9, 18.734], [4.49, 2.254, 13.782], [7.372, 3.85, 17.284], [10.264, 5.104, 18.268], [5.02, 1.218, 18.355], [3.31, 0.317, 18.548], [6.329, 5.642, 17.328], [8.9, 7.369, 20.77], [3.607, 9.123, 22.72], [8.901, 0.37, 20.771], [0.799, 2.126, 22.775], [1.67, 9.542, 13.275], [2.731, 0.094, 16.488], [9.941, 5.433, 13.838], [6.373, 0.377, 20.962], [3.648, 3.872, 20.764], [1.12, 3.875, 20.959], [4.901, 7.375, 22.349], [0.963, 8.982, 15.094], [7.489, 9.126, 21.255], [2.235, 2.126, 21.247], [7.664, 7.09, 17.095], [6.047, 2.125, 22.776], [2.266, 5.597, 19.081], [5.438, 6.414, 15.716], [7.718, 5.657, 19.162], [4.9, 0.374, 22.348], [10.153, 3.874, 22.353], [7.59, 10.413, 15.095], [10.241, 2.483, 18.632], [1.122, 7.374, 20.961], [6.374, 7.376, 20.964], [1.424, 3.796, 18.318], [4.901, 3.875, 22.348], [6.047, 5.624, 22.776], [8.099, 5.98, 14.308], [4.008, 8.858, 15.738], [7.738, 2.002, 19.091], [7.487, 2.126, 21.254], [3.606, 2.123, 22.718], [3.608, 5.626, 22.719], [0.8, 5.624, 22.774], [10.153, 7.374, 22.353], [0.136, 0.324, 17.079], [8.932, 7.364, 18.604], [3.65, 7.371, 20.763], [1.948, 4.788, 16.496], [2.379, 9.092, 19.176], [8.898, 3.873, 20.771], [7.488, 5.626, 21.256], [6.047, 9.127, 22.775], [6.449, 2.022, 17.418], [7.937, 0.61, 16.987], [0.133, 3.762, 14.677], [1.544, 2.439, 16.498], [10.055, 2.253, 13.548], [9.693, 1.912, 11.453], [8.75, 0.729, 13.78], [1.032, 0.912, 14.414], [7.098, 5.013, 13.568], [9.365, 0.143, 11.996], [5.972, 9.102, 15.199], [7.119, 7.43, 15.18], [8.009, 9.911, 9.44], [10.35, 8.115, 17.458], [2.82, 7.2, 16.492], [3.847, 5.246, 15.624], [1.564, 6.272, 16.183], [1.311, 3.662, 15.602]]}, "structure_after_r2SCAN": {"cell_angstrom": [10.5, 10.5, 28.0], "elements": "O O O Si O O Si O O Si Si Si O O Si Si O Si O Si O Si Si Si O O Si O Si O O O Si Si O O Si O O Si O O Si O O O O O O O O O O Si O Si Si O O Si O O O O O O O O Si O O O O Hf Hf O O O O O O O O Hf Hf O O Hf O O O Hf O O O O Hf Hf O O O O Hf O Hf O O O Hf O Hf Hf O O O O O Hf Hf Hf O O O Hf Hf O O Hf O Hf O O O Hf O Hf O O O O Hf O Hf O O O Mg O O O Be Mg O Mg Be O O Mg Be Be", "tags": "0110111100111100010000100000110111010111101111010000110011100111100010102121122122212112121111111122221112222122121112211221221112222211211222111111111111111111", "positions_angstrom": [[9.99, 1.163, 5.421], [6.184, 0.154, 12.733], [3.253, 7.603, 13.501], [6.334, 0.602, 7.21], [9.831, 8.609, 9.444], [7.192, 3.256, 13.774], [9.382, 3.388, 10.909], [10.638, 8.772, 12.014], [8.33, 4.993, 7.913], [7.31, 4.896, 9.177], [1.031, 3.004, 8.89], [4.23, 9.057, 9.652], [6.846, 8.019, 12.187], [1.932, 1.964, 9.717], [10.016, 8.405, 7.801], [2.273, 7.023, 7.031], [2.165, 5.665, 6.133], [10.514, 7.899, 15.77], [5.89, 4.426, 8.497], [10.462, 2.546, 6.21], [2.137, 4.033, 8.202], [7.879, 7.685, 5.987], [2.729, 6.121, 12.91], [8.198, 4.75, 6.296], [9.816, 9.944, 7.3], [5.176, 10.099, 6.658], [4.969, 8.501, 6.88], [7.59, 0.715, 6.192], [4.622, 0.786, 12.857], [7.04, 6.335, 9.89], [8.616, 7.689, 7.425], [5.462, 3.612, 15.836], [7.374, 6.623, 11.47], [10.216, 7.732, 10.864], [2.608, 6.528, 8.556], [7.974, 3.77, 10.156], [9.007, 10.452, 5.975], [3.193, 4.934, 13.826], [3.078, 5.819, 11.304], [6.608, 9.524, 11.65], [1.717, 0.113, 11.552], [3.49, 7.952, 6.436], [6.005, 2.66, 14.602], [9.0, 6.845, 11.42], [0.082, 3.841, 9.887], [3.763, 10.097, 13.532], [8.546, 9.016, 5.224], [1.096, 6.305, 12.897], [6.987, 0.029, 8.576], [0.841, 7.789, 7.08], [8.214, 6.169, 5.454], [1.482, 3.083, 5.849], [3.139, 8.179, 10.454], [1.544, 0.486, 15.933], [6.249, 7.796, 6.142], [5.566, 3.624, 7.098], [2.455, 6.739, 10.14], [9.409, 4.201, 12.307], [4.012, 1.286, 11.434], [2.477, 4.132, 6.617], [10.492, 2.224, 7.792], [8.009, 9.915, 10.908], [5.402, 9.461, 10.64], [3.381, 10.396, 9.313], [6.596, 1.274, 15.313], [5.664, 2.043, 7.411], [4.088, 3.887, 6.47], [4.992, 8.235, 8.469], [2.731, 0.826, 10.521], [6.736, 4.058, 6.05], [0.853, 6.789, 10.276], [9.41, 3.754, 5.866], [3.986, -0.114, 20.586], [9.546, 0.074, 18.406], [2.574, 5.143, 21.071], [4.678, 8.474, 17.392], [2.664, 1.574, 18.887], [9.194, 1.644, 22.551], [9.196, 8.64, 22.552], [8.408, 8.764, 18.935], [1.459, -0.107, 20.786], [6.71, 3.394, 20.786], [1.137, 8.644, 22.598], [3.669, 6.838, 18.424], [10.49, -0.108, 22.178], [0.374, 6.27, 15.562], [9.071, 8.388, 15.135], [2.575, 8.643, 21.072], [5.219, 5.602, 18.208], [9.195, 5.144, 22.554], [6.769, 5.452, 12.311], [9.118, 3.453, 18.557], [4.728, 2.108, 13.775], [7.687, 3.378, 17.108], [10.59, 4.593, 18.048], [5.296, 0.782, 18.123], [3.612, -0.185, 18.312], [6.616, 5.169, 17.02], [9.238, 6.887, 20.594], [3.945, 8.64, 22.544], [9.238, -0.112, 20.595], [1.136, 1.644, 22.599], [1.897, 9.349, 13.224], [2.951, -0.239, 16.366], [10.254, 5.213, 13.828], [6.711, -0.105, 20.786], [3.985, 3.39, 20.588], [1.457, 3.393, 20.783], [5.238, 6.893, 22.173], [1.191, 8.629, 14.97], [7.826, 8.644, 21.079], [2.573, 1.644, 21.071], [7.865, 6.7, 16.888], [6.384, 1.643, 22.6], [2.58, 5.129, 18.912], [5.536, 6.357, 15.514], [7.996, 5.194, 18.947], [5.238, -0.108, 22.172], [10.49, 3.392, 22.177], [7.867, 10.115, 14.917], [10.526, 1.984, 18.532], [1.46, 6.892, 20.785], [6.711, 6.894, 20.788], [1.733, 3.305, 18.178], [5.238, 3.392, 22.172], [6.385, 5.142, 22.6], [8.373, 5.584, 14.331], [4.46, 8.118, 15.465], [8.058, 1.537, 18.945], [7.825, 1.644, 21.078], [3.943, 1.641, 22.542], [3.945, 5.144, 22.543], [1.138, 5.142, 22.598], [10.49, 6.892, 22.177], [0.355, -0.069, 16.891], [9.071, 6.988, 18.437], [3.987, 6.888, 20.587], [2.198, 4.364, 16.342], [2.697, 8.604, 19.001], [9.235, 3.391, 20.595], [7.825, 5.144, 21.08], [6.384, 8.645, 22.599], [6.806, 1.538, 17.319], [8.207, 0.13, 16.851], [0.402, 3.454, 14.476], [1.728, 2.072, 16.358], [10.178, 1.969, 13.461], [9.7, 1.885, 11.397], [9.03, 0.368, 13.582], [1.252, 0.574, 14.307], [7.592, 4.639, 13.312], [9.709, -0.001, 11.737], [6.299, 8.833, 14.911], [7.423, 7.148, 14.978], [7.99, 9.954, 9.417], [10.502, 7.88, 17.403], [3.004, 6.714, 16.426], [4.011, 4.958, 15.504], [1.734, 5.843, 16.227], [1.539, 3.286, 15.455]]}, "run_times": ["melt and quench of 2 cells with the learned potential PET-MAD, 64 runs (160 atoms): 2,148 to 7,943 s each on 4 vCPUs (AMD EPYC, Intel Xeon).", "r²SCAN relaxation, 126 runs (160 atoms): 101 to 791 s each on 16 vCPUs (AMD EPYC, Intel Xeon).", "HSE06 single point, 4 runs (160 atoms): 426 to 880 s each on 16 vCPUs (AMD EPYC, Intel Xeon)."]}